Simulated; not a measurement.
{"formula": "RbSbSe2", "space_group": "P-1", "property": "band gap under pressure", "method": {"name": "r²SCAN+rVV10, from cells of slightly less and more volume with the shape and atoms relaxed, at 0 K", "program": "dft", "known_error": "In our tests of r²SCAN on nine mostly stiff crystals without moments, the gap's dE/d ln V was on average 1.0 eV from the measured one and its dE/dP 7 meV per GPa, though a soft crystal's error per GPa can be many times that."}, "notes": ["The slopes leave out spin–orbit coupling, which can change them.", "The remaining notes are on the crystal's structure and ground state.", "The gap in r²SCAN+rVV10 is typically 20 to 30% too narrow, by our tests."], "values": {"gap_slope_with_pressure_meV_per_GPa": -75.8, "gap_slope_with_log_volume_eV": 1.43, "least_direct_gap_slope_with_log_volume_eV": 1.81, "hydrostatic_bulk_modulus_GPa": 18.8}, "structure": {"cell": {"a": 6.632, "b": 6.69, "c": 12.632, "alpha": 101.14, "beta": 99.34, "gamma": 104.26}, "sites": [["Rb", "2i", 0.173, 0.4386, 0.348], ["Rb", "2i", 0.2152, 0.8919, 0.0784], ["Sb", "2i", 0.2787, 0.9845, 0.5845], ["Sb", "2i", 0.3003, 0.4121, 0.8478], ["Se", "2i", 0.2523, 0.0107, 0.818], ["Se", "2i", 0.2846, 0.3795, 0.6231], ["Se", "2i", 0.2979, 0.4218, 0.0925], ["Se", "2i", 0.3225, 0.9815, 0.3646]], "relaxed_in": "r²SCAN+rVV10", "starting_structure": "a calculated one from the Open Quantum Materials Database"}, "ground_state": {"method": "r²SCAN+rVV10", "program": "dft", "energy_above_hull_meV_per_atom": 0, "band_gap_eV": 1.73, "band_gap_with_spin_orbit_eV": 1.68, "magnetic_order": "none"}, "notes_on_the_results": {"notes": ["With 2% less and more volume (steps of 0.02 in ln V), and the shape and atoms relaxed, the pressure changes by +0.40 and −0.35 GPa, which is a bulk modulus of 18.8 GPa. Each 1% of volume changes a by 0.39%, b by 0.38% and c by 0.24%, and the angles too.", "The r²SCAN+rVV10 gap changes by −32 meV when squeezed and by +25 meV when stretched, so dE/d ln V is 1.43 eV and dE/dP is −75.8 meV per GPa.", "The least direct gap changes by −39 meV when squeezed and by +33 meV when stretched, so its dE/d ln V is 1.81 eV and its dE/dP is −95.9 meV per GPa."]}, "run_times": {"this_property": ["r²SCAN+rVV10 relaxation in a fixed cell, 11 runs (16 atoms, 84 k-points): from 20 s (1 step) to 63 s (6 steps) on 16 vCPUs (AMD EPYC), summing to 7.7 min.", "r²SCAN+rVV10 single point with band energies, 3 runs (16 atoms, 24 k-points): from 15 s (bands at 64 k-points) to 18 s (bands at 63 k-points) on 16 vCPUs (AMD EPYC), summing to 50 s.", "Together these used 2.3 vCPU-hours."]}}